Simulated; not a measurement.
{"formula": "CsLi6NbO6", "space_group": "R-3m", "property": "effective masses", "method": {"name": "r²SCAN without spin–orbit coupling or phonons, as the bare bands' conductivity masses, averaged over each edge's carriers at 300 K", "program": "The DFT code and BoltzTraP2 26.3.1"}, "notes": ["A carrier's mass is the harmonic mean over directions.", "The distance to the next band is the least at one k-point, among the states within 0.1 eV of the edge.", "Coordinates of k are in the reciprocal axes of the conventional cell.", "The remaining notes are on the crystal's structure and ground state.", "In a wide-gap oxide of Ti, V, Nb, Ta, Mo or W, the gap in r²SCAN is typically 0 to 15% below the measured edge of absorption, by our tests."], "caution": "Some of these results are doubtful; see the notes after them.", "values": {"electron_mass_mₑ": 3.3, "electron_masses_by_direction_mₑ": {"in the ab plane": 3.1, "along c": 3.7}, "electron_density_of_states_mass_mₑ": 5.5, "effective_density_of_conduction_states_at_300_K_per_cm3": 3.3e+20, "conduction_bottom_at": "zone-boundary point k = (0.5, 0.5, 0)", "distance_to_the_next_conduction_band_eV": 0.14, "hole_mass_mₑ": 2.1, "hole_masses_by_direction_mₑ": {"in the ab plane": 1.6, "along c": 4.1}, "hole_density_of_states_mass_mₑ": 2.2, "effective_density_of_valence_states_at_300_K_per_cm3": 8e+19, "valence_top_at": "Γ", "distance_to_the_next_valence_band_eV": 0.13}, "structure": {"cell": {"a": 8.328, "c": 7.351}, "sites": [["Cs", "3a", 0, 0, 0], ["Li", "18g", 0.3414, 0, 0.5], ["Nb", "3b", 0, 0, 0.5], ["O", "18h", 0.1177, 0.8823, 0.6499]], "relaxed_in": "r²SCAN", "starting_structure": "a calculated one, made by putting other elements into a structure from the Materials Project or the Crystallography Open Database and relaxing it with the learned potential PET-OMat"}, "ground_state": {"method": "r²SCAN", "program": "dft", "energy_above_hull_meV_per_atom": 24, "magnetic_order": "none"}, "notes_on_the_results": {"on_the_method": {"known_error": "We have no test on bands as narrow as its electrons', whose masses depend strongly on the functional, and whose real carriers often hop as small polarons, while in our tests the holes' masses of nine semiconductors were 13% off HSE06's."}}, "run_times": {"this_property": ["r²SCAN single point with band energies, 2 runs (14 atoms, 80 k-points): 7 s (bands at 63 k-points) and 24 s (bands at 52 k-points) on 4 vCPUs (Intel Xeon).", "r²SCAN single point with band energies, 3 runs (14 atoms, 80 k-points): from 8 s to 10 s (both of those: bands at 320 k-points) on 16 vCPUs, summing to 27 s.", "BoltzTraP2, band interpolation and Boltzmann transport (14 atoms, 7 bands, 315 irreducible k-points): 7 s on 4 vCPUs (Intel Xeon).", "Together these used 9.7 vCPU-minutes."]}}